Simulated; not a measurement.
{"formula": "SrCa3Hf4O12", "space_group": "Pm", "property": "point defect", "of": {"defect": "Sr vacancy"}, "method": {"name": "DD-RSH-CAM supercell at one k-point, with the atoms held where r²SCAN left them after a search in PBEsol, and corrected for its size", "program": "VASP 6.6.1, with our DFT code for the band gap and the permittivities, and pydefect 0.10.1 for the correction"}, "notes": ["Charges from +4 to −2 were calculated, in a supercell of 80 atoms whose images lie 11.2 Å apart. There, at one mean-value k-point, away from Γ, VASP relaxed 53 defect structures with PBEsol, and then, with r²SCAN, the best at each charge that the defect held. A relaxation stops, often at its first step in the second functional, once it is predicted to gain under 4 meV more in the first or 8 meV in the second, and that gain is counted. One that runs out of steps may have up to 50 meV left. The size correction (after Kumagai and Oba) uses a static permittivity of 24 to 37 by axis.", "At a charge of 0 or above, the vacancy's holes can bond the anions around it in many ways. So further starting structures brought those anions together, or moved one towards the empty site. The most promising new structures, if any, were also relaxed in r²SCAN, and count where it finds them clearly lower. A still lower one isn't ruled out.", "Only the nearest neighbours are listed, so longer bonds may be left out.", "The remaining notes are on the crystal's structure and ground state.", "The gap in r²SCAN is typically 20 to 30% too narrow, by our tests."], "caution": "Some of these results are doubtful; see the notes after them.", "structure": {"cell": {"a": 5.61, "b": 8.022, "c": 5.752, "beta": 89.91}, "sites": [["Sr", "1a", -0.0015, 0, -0.0039], ["Ca", "1a", 0.4754, 0, 0.5063], ["Ca", "1b", 0.4986, 0.5, 0.415], ["Ca", "1b", 0.9782, 0.5, 0.9064], ["Hf", "2c", 0.4884, 0.2531, 0.9591], ["Hf", "2c", 0.9896, 0.2522, 0.4565], ["O", "1a", 0.5664, 0, 0.9201], ["O", "1a", 0.8894, 0, 0.4405], ["O", "1b", 0.0891, 0.5, 0.4894], ["O", "1b", 0.3858, 0.5, 1.0015], ["O", "2c", 0.1965, 0.2093, 0.7491], ["O", "2c", 0.2914, 0.1982, 0.2582], ["O", "2c", 0.6947, 0.3063, 0.6648], ["O", "2c", 0.7904, 0.3024, 0.1591]], "relaxed_in": "r²SCAN", "starting_structure": "a calculated one from the Materials Project"}, "values": {"host_band_gap_eV": 7.51, "stable_charges": [4, 3, 2, -1, -2], "further_charges_may_be_stable": true, "transition_levels": [{"charges": "+4/+3", "above_valence_band_eV": 0.98, "below_conduction_band_eV": 6.53}, {"charges": "+3/+2", "above_valence_band_eV": 1.28, "below_conduction_band_eV": 6.24}, {"charges": "+2/-1", "above_valence_band_eV": 1.99, "below_conduction_band_eV": 5.52}, {"charges": "-1/-2", "above_valence_band_eV": 2.24, "below_conduction_band_eV": 5.27}]}, "ground_state": {"method": "r²SCAN", "program": "our DFT code", "energy_above_hull_meV_per_atom": 8, "magnetic_order": "none"}, "notes_on_the_results": {"notes": ["VASP then ran DD-RSH-CAM on seven of the defect's structures and on the perfect cell, with the atoms held. Those are the states that were stable in r²SCAN or might become so, and the hybrid hasn't tested any other charge. The valence-band top is the perfect cell's highest level, moved by r²SCAN's step from its k-point to the true top, and the gap of 7.5 eV is DD-RSH-CAM's by our DFT code. These values leave out spin–orbit coupling, which narrows the ground state's gap by 0.08 eV. DD-RSH-CAM's share of exact exchange falls from 100% at short range to 24% at long range, which is the inverse of the crystal's electronic permittivity, and is half way between at 0.3 Å. Where a band edge is made of d levels whose shell isn't full, DD-RSH-CAM's gap can be far too wide: by 1 to 3 eV in the monoxides from MnO to NiO (Liu et al., 2020, J. Phys.: Condens. Matter 32, 015502). In our tests it is 0.7 eV too wide in TiO₂, whose shell is empty, and in LiCoO₂, whose cobalt has no moment, it is 6.5 eV where HSE06 gives 4.2.", "As the Fermi level rises through the gap, the defect's charge goes from +4 to +3, then +2, then −1, then −2. (+4/+3) lies 0.98 eV above the valence-band top and 6.53 eV below the conduction-band bottom. (+3/+2) lies 1.28 eV above the valence-band top and 6.24 eV below the conduction-band bottom. (+2/−1) lies 1.99 eV above the valence-band top and 5.52 eV below the conduction-band bottom. It takes more than one electron at once (negative U), and there the charge +1 lies 0.06 eV higher and 0 lies 0.50 eV higher. (−1/−2) lies 2.24 eV above the valence-band top and 5.27 eV below the conduction-band bottom.", "Counting from the valence-band top, the study from r²SCAN's energies, in HSE06's gap of 6.1 eV, has (+3/+2) at 0.63 eV; (+2/−1) unsettled at 0.95 eV; (−1/−2) at 1.36 eV. That puts (+3/+2) 5.44 eV and (−1/−2) 4.71 eV below HSE06's conduction-band bottom. That study's energy at a charge of −1 isn't plain r²SCAN's, whose self-interaction tends to spread a carrier. The trapped hole's energy is taken from its orbital, as calculated in the same structure without that carrier.", "At a charge of −2, its 8 nearest O (at first 2.46 to 2.85 Å away) move about 0.15 Å outwards. At a charge of −1, with one unpaired electron and 80% of the atoms' spin on one O, its 8 nearest O (at first 2.46 to 2.85 Å away) move about 0.1 Å outwards. At a charge of +2, one O atom nearby moves 3.0 Å, into the empty site, and then has 2 O at 1.48 Å. At a charge of +3, with one unpaired electron and 56% of the atoms' spin on one O, one O atom nearby moves 3.0 Å, into the empty site, and then has 2 O at 1.37 Å. At a charge of +4, one O atom nearby moves 3.0 Å, into the empty site, and then has 2 O at 1.47 Å, and 5 atoms have between them formed 3 O–O bonds of 1.47 to 1.53 Å.", "At a charge of +3, DD-RSH-CAM leaves a force of 2.9 eV/Å, net of any in the perfect cell, on an atom, so that state might gain up to some tenths of an eV by relaxing. With self-interaction taken out, the study in r²SCAN traps a hole 1.36 eV from the valence-band top, at a charge of −1. Methods can differ by half an eV or more on such a carrier, even on one structure.", "The study in r²SCAN has these doubts, which the hybrid hasn't tested. With the Fermi level at the valence-band top, Ca on Sr's site and a distant vacancy of Ca together cost 1.0 eV less, so there this vacancy may turn into such a pair.", "In the study in r²SCAN, the last hole at a charge of +4 and +3 is bound hardly more deeply, if at all, than one that traps itself in the perfect crystal, which gains 0.72 eV with its self-interaction avoided. So it may belong or pass to the host, and those charges may not be stable."], "on_the_method": {"known_error": "This sort of defect wasn't checked systematically, but donors' levels deeper than 0.1 eV were 0.4 eV from measured ones on average, and anion vacancies' 0.2 eV."}}, "run_times": {"this_property": ["Our DFT code, r²SCAN DFPT permittivity and Born charges with their ground state (20 atoms, 36 k-points, further k-points of its own for the field's response): 36 s on 16 vCPUs (Intel Xeon).", "Our DFT code, RPA@r²SCAN dielectric matrix at one q-point with its ground state (20 atoms, 2 k-points, 1,080 empty bands, 150 eV screening cutoff): 28 s on 16 vCPUs (Intel Xeon).", "Our DFT code, DD-RSH-CAM single point (20 atoms, 24 k-points): 2.3 min on 16 vCPUs (Intel Xeon).", "Our DFT code, DD-RSH-CAM's screened stand-in single point with band energies (20 atoms, 24 k-points, bands at 1 k-point): 1.7 min on 16 vCPUs (Intel Xeon).", "Our DFT code, r²SCAN single point (20 atoms, 36 k-points): 23 s on 4 vCPUs (Intel Xeon).", "Our DFT code, HSE06 single point with band energies (20 atoms, 24 k-points, bands at 1 k-point): 90 s on 16 vCPUs (Intel Xeon).", "Our DFT code, r²SCAN single point with band energies (20 atoms, 84 k-points, bands at 4 k-points): 39 s on 4 vCPUs (Intel Xeon).", "Our DFT code, r²SCAN DFPT Γ-point phonons, permittivity and Born charges with their ground state (20 atoms, 36 k-points, further k-points of its own for the field's response): 93 s on 16 vCPUs (AMD EPYC).", "pydefect, finite-size charge corrections, 61 runs: 2 to 4 s each on 4 vCPUs, summing to 2.2 min.", "Its runs, timed or not, include those on the perfect crystal, and the semilocal search for the defect's structures."]}}